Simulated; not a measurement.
{"kind": "a ferroelectric domain wall's energy and its barrier to moving", "material": "LiI", "phase": "wurtzite (P6₃mc), whose non-polar parent has flat hexagonal layers. That phase is assumed, and needn't be the stable one, nor switch in practice", "condition": "a bulk crystal strained across its polar axis, by +3% in both directions, with c relaxed, as in a film", "wall": "180° wall on (10-10), the zigzag inversion boundary IDB*", "method": "Plane-wave PAW DFT at 0 K, with no applied field and no zero-point energy, in our DFT code, whose builds are named with the runs below. The main method is r²SCAN+rVV10, on whose forces the structures were relaxed. The periodic cell has 36 sites and two walls, and is 36 Å long. Its first two vectors are the single domain's, and its third was free, under that domain's own stress, so that the energies are enthalpies. The two domains were joined at a plane and relaxed, from 3 starts. The learned potential PET-MAD then relaxed 15 shaken or shifted copies of one wall, and DFT tried 1 of the other forms that it found. The step is a climbing elastic band of 7 images, on which one wall moves by 4.02 Å to its next like place, everywhere at once. PET-MAD relaxed 4 starting paths, and DFT 2 of them, with steps that the potential proposed. All that was done again in r²SCAN and PBEsol, each from its own relaxed crystal. The values in LDA and HSE06 are single points on the main method's structures, stretched to each one's own lattice, which tend to agree better than separate relaxations would. Our DFT code's energies are on a 3×4×1 k-mesh through Γ, where the relaxations had it shifted, at a cutoff of 390 eV (300 in HSE06). Its search for lower electronic states was on for each of those points, which were closed shells, without spin. A real wall moves far more easily, by small nuclei and with the help of heat.", "numerical_checks": "In a few early wurtzites and PbTiO₃, VASP's wall energies and barriers on the same structures lay within 3% of these. In 19 walls a search three times as wide changed no energy by over 0.1%, and lowered no barrier by over 3.4 mJ/m² (7%). In short cells of 17 wurtzites and PbTiO₃ the RPA's wall energies lay 3 to 14% over r²SCAN's, and its barriers within 9%. In AgI, CuI and CuBr its energies were 25 to 290% higher, and its barriers up to 41%. In nine fluorites its energies lay within 3%, but for the Pbca wall's, which were about 10 mJ/m² (35 to 71%) lower, and its barriers were up to 54% higher. In longer cells GaN's values moved by under 1%, and the energy and barrier of PbTiO₃'s 90° wall by 1.5 and 11%.", "series": ["The 180° wall on (10-10), the zigzag inversion boundary IDB*, in bulk LiI that is strained across its polar axis, changing the biaxial strain"], "lab_check": "No measured barrier or binding energy was found, nor any directly measured wall energy, so those are unchecked. The main method met five of six marks on walls' structure and gap, which were set beforehand. At GaN's (10-10) wall one domain's Ga layers lie 7.5 pm along c from the other's N layers, against a measured 8 ± 1 (7% less), and the wall expands by 4.7 pm, against 0 ± 4, which is the miss (1.7% of the planes' spacing; Labat et al., doi:10.1021/acsnano.5b03857). That plane is lower than (11-20), as is seen. The gap there is unchanged within 0.4%, where luminescence suggests a fall of 0.55% (arXiv:1607.04036). That met its mark only barely, so small changes of a gap shouldn't be trusted. In GaN with 31% Sc, the steps between facing columns are 2% larger for the metals, and 15% smaller for N, than those imaged in a film that its authors modelled at that share (arXiv:2312.08645).", "wall_energy_mJ_per_m2": {"r²SCAN+rVV10": 19.7, "r²SCAN": 16.3, "PBEsol": 15.7, "LDA": 20.4, "HSE06": 14.9}, "barrier_to_one_step_mJ_per_m2": {"r²SCAN+rVV10": 41.2, "r²SCAN": 39.8, "PBEsol": 37.4, "LDA": 42.8, "HSE06": 38.6}, "agreement": "The methods agree on the sign of the wall's energy, and span 27% of the largest value. The methods agree on the sign of the barrier, and span 13% of the largest value.", "frame": "The wall lies in the xy plane, with the domain A above it and B below, and a step moves it upwards, so that B grows. From the non-polar parent, A's cations are shifted against its anions towards +x, and B's towards −x, and at a 90° wall both towards +z as well. A row is a line of atoms along x.", "in_r²SCAN+rVV10": {"single_domain": {"lattice_Å": {"a": 4.638, "c": 7.105}, "tensile_stress_GPa": {"a": 0.7, "c": 0.0}, "change_of_polarisation_as_the_wall_passes_by_Berry_phases_µC_per_cm2": 39.7}, "expansion_across_the_wall_pm": 6, "offset_of_A's_cation_lattice_from_B's_along_x_and_y_pm": [131, 0], "rows_across_the_wall": {"columns": "element, height above the wall (Å), shift along x (Å) from the middle of its three anions in the basal plane and the two along c", "rows": ["Li -6.7 -0.779", "Li -5.4 -0.784", "Li -2.7 -0.762", "Li -1.3 -0.730", "Li 1.3 0.730", "Li 2.7 0.762", "Li 5.4 0.784", "Li 6.7 0.778"]}, "bonds_and_charges": {"about": "An ion's neighbours are the counter-ions within 1.27 times the mean of its three shortest bonds.", "in_a_domain": {"Li": {"ions_by_number_of_neighbours": {"4": 2}, "shortest_mean_longest_bond_Å": [2.768, 2.784, 2.793], "least_and_most_Bader_charge": [0.9, 0.9]}, "I": {"least_and_most_Bader_charge": [-0.9, -0.9]}}, "within_2.9_Å_of_the_wall": {"Li": {"ions_by_number_of_neighbours": {"4": 4}, "shortest_mean_longest_bond_Å": [2.778, 2.786, 2.804], "least_and_most_Bader_charge": [0.9, 0.9]}, "I": {"least_and_most_Bader_charge": [-0.9, -0.9]}}, "the_same_at_the_top_of_the_step": {"Li": {"ions_by_number_of_neighbours": {"3": 1, "4": 2}, "shortest_mean_longest_bond_Å": [2.741, 2.776, 2.824], "least_and_most_Bader_charge": [0.9, 0.9]}, "I": {"least_and_most_Bader_charge": [-0.9, -0.9]}}}, "step": {"wall's_area_in_the_cell_Å2": 33.0, "images'_energies_meV": [0, 36, 85, 56, 27, 56, 85, 35, 0], "share_of_the_step's_dipole_by_formal_charges": [0.0, 0.09, 0.28, 0.41, 0.5, 0.59, 0.72, 0.91, 1.0], "furthest_move": "Li, by 1.24 Å", "order": "The cell's 2 moving rows go one after another.", "field_that_would_tilt_every_image_below_the_start_to_first_order_MV_per_cm": 12.0}}, "in_r²SCAN": {"lattice_Å": {"a": 4.681, "c": 7.179}, "tensile_stress_GPa": {"a": 0.7, "c": 0.0}, "change_of_polarisation_as_the_wall_passes_by_Berry_phases_µC_per_cm2": 39.3}, "in_PBEsol": {"lattice_Å": {"a": 4.63, "c": 7.024}, "tensile_stress_GPa": {"a": 0.6, "c": 0.0}, "change_of_polarisation_as_the_wall_passes_by_Berry_phases_µC_per_cm2": 39.3}, "band_edges": {"about": "On the k-mesh, with the potentials lined up in the middles of the domains.", "r²SCAN+rVV10": {"gap_of_a_single_domain_eV": 4.79, "gap_of_the_cell_with_walls_eV": 4.772, "shifts_of_its_valence_and_conduction_edges_eV": [0.02, 0.0]}, "HSE06": {"gap_of_a_single_domain_eV": 5.175, "gap_of_the_cell_with_walls_eV": 5.158, "shifts_of_its_valence_and_conduction_edges_eV": [0.02, 0.0]}}, "structure_in_r²SCAN+rVV10": {"about": "The atoms within 5.5 Å of the plane where the domains were joined, in Å.", "cell": [[7.105, 0.0, 0.0], [0.0, 4.638, 0.0], [0.001, 2.32, 36.265]], "atoms": ["Li 2.780 0.000 -5.391", "I 0.009 0.000 -5.362", "Li -0.757 0.001 -2.673", "I 3.570 0.001 -2.718", "Li 2.782 2.320 -1.407", "I -0.009 2.320 -1.328", "Li 0.542 2.319 1.420", "I 3.333 2.319 1.342", "Li 4.081 4.638 2.687", "I -0.247 4.639 2.730", "Li 0.544 4.639 5.403", "I 3.315 4.639 5.376"]}, "run_times": ["r²SCAN+rVV10 relaxation of the unit cell in our DFT code, with starts or steps proposed by the learned potential PET-MAD, and its Berry phases, 2 runs (4 atoms): 27 to 65 s each on 8 vCPUs (AMD EPYC, Intel Xeon).", "r²SCAN+rVV10 relaxations and elastic bands of a clean wall in our DFT code, with starts or steps proposed by the learned potential PET-MAD (36 atoms): 1,905 s on 16 vCPUs (Intel Xeon).", "r²SCAN+rVV10 single points in our DFT code, with a search for lower electronic states (36 atoms): 58 s on 16 vCPUs (AMD EPYC 9755).", "LDA relaxation of the unit cell in our DFT code, with starts or steps proposed by the learned potential PET-MAD, and its Berry phases, 2 runs (4 atoms): 43 to 56 s each on 8 vCPUs (Intel Xeon).", "LDA single points in our DFT code, with a search for lower electronic states (36 atoms): 16 s on 16 vCPUs (AMD EPYC 9R45).", "HSE06 relaxation of the unit cell in our DFT code, with starts or steps proposed by the learned potential PET-MAD, 2 runs (4 atoms): 31 to 51 s each on 8 vCPUs (AMD EPYC, Intel Xeon).", "HSE06 single points in our DFT code, with a search for lower electronic states (36 atoms): 18 s on one H100.", "r²SCAN relaxation of the unit cell in our DFT code, with starts or steps proposed by the learned potential PET-MAD, and its Berry phases, 2 runs (4 atoms): 21 to 28 s each on 8 vCPUs (AMD EPYC).", "r²SCAN relaxations and elastic bands of a clean wall in our DFT code, with starts or steps proposed by the learned potential PET-MAD (36 atoms): 289 s on 16 vCPUs (AMD EPYC).", "r²SCAN single points in our DFT code, with a search for lower electronic states (36 atoms): 47 s on 16 vCPUs (AMD EPYC).", "PBEsol relaxation of the unit cell in our DFT code, with starts or steps proposed by the learned potential PET-MAD, and its Berry phases, 2 runs (4 atoms): 21 to 49 s each on 8 vCPUs (AMD EPYC, Intel Xeon).", "PBEsol relaxations and elastic bands of a clean wall in our DFT code, with starts or steps proposed by the learned potential PET-MAD (36 atoms): 1,577 s on 16 vCPUs (Intel Xeon).", "PBEsol single points in our DFT code, with a search for lower electronic states (36 atoms): 27 s on 16 vCPUs (AMD EPYC)."]}